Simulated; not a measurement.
{"formula": "Sc4CoNi3", "space_group": "P4/mmm", "property": "plasma frequency and Fermi velocity", "method": {"name": "r²SCAN", "program": "The DFT code and BoltzTraP2 26.3.1", "known_error": "In our tests on 28 metals, its plasma frequencies missed the measured ones by 13% in the median and were mostly too high, most of all in the magnets Fe and FeSn, at 1.7 and 2.6 times the measured."}, "notes": ["BoltzTraP2 interpolated the bands from 3720 irreducible k-points. The sums over the Fermi surface are at 300 K, without spin–orbit coupling. The plasma frequency is Drude's, unscreened. All electrons are taken to have one mean free path λ, which isn't calculated. Correlations that make electrons heavier are left out.", "These are the figures of the magnetic order that is given, and can change much with that order.", "The remaining notes are on the crystal's structure and ground state.", "r²SCAN puts the magnetic metals Cr, Fe and Co too low in energy beside many of their compounds, so one that has been made can seem unstable, most of all where that element is among its competing phases.", "r²SCAN can give a metal moments that are too large, or that the real one lacks, and can choose the wrong order."], "structure": {"cell": {"a": 3.158, "c": 12.511}, "sites": [["Sc", "2g", 0, 0, 0.1238], ["Sc", "2g", 0, 0, 0.3752], ["Co", "1c", 0.5, 0.5, 0], ["Ni", "1d", 0.5, 0.5, 0.5], ["Ni", "2h", 0.5, 0.5, 0.2529]], "relaxed_in": "r²SCAN", "starting_structure": "a calculated one from the Alexandria database"}, "values": {"plasma_frequency_eV": 4.63, "rms_fermi_velocity_1e5_m_per_s": 5.07, "resistivity_times_mean_free_path_1e-16_ohm_m2": 12.3, "lowest_plasma_frequency_eV": 2.01, "highest_plasma_frequency_eV": 5.48, "resistivity_times_mean_free_path_along_best_axis_1e-16_ohm_m2": 8.93, "resistivity_times_mean_free_path_along_worst_axis_1e-16_ohm_m2": 50.4}, "ground_state": {"method": "r²SCAN", "program": "dft", "energy_above_hull_meV_per_atom": 4, "magnetic_order": "antiferromagnetic"}, "notes_on_the_results": {"notes": ["The plasma frequency is 5.48 eV in the ab plane and 2.01 along c, with a root mean square of 4.63. On their own k-mesh, these sums have 0.50 states per eV and atom at the Fermi level.", "The resistivity times λ is 8.93 × 10⁻¹⁶ Ω m² in the ab plane and 50.4 along c, with a harmonic mean of 12.3."]}, "run_times": {"this_property": ["r²SCAN single point with band energies, 25 runs (16 atoms, 338 k-points, spin-polarised): from 23 s (bands at 49 k-points) to 1.7 min (bands at 320 k-points) on 16 vCPUs (AMD EPYC), summing to 32 min.", "BoltzTraP2, band interpolation and Boltzmann transport, 5 runs (16 atoms): from 8 s (28 bands, 108 irreducible k-points) to 23 s (28 bands, 1,386 irreducible k-points) on 4 vCPUs (AMD EPYC), summing to 66 s.", "BoltzTraP2, band interpolation and Boltzmann transport (16 atoms, 28 bands, 3,720 irreducible k-points): 2.1 min on 32 vCPUs (AMD EPYC).", "Together these used 9.8 vCPU-hours."]}}